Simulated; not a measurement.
{"formula": "Sc3AsP", "space_group": "Pmmn", "property": "Bader charges", "method": {"name": "r²SCAN, with Bader's analysis of the density", "program": "our DFT code", "known_error": "In our tests on over 100 crystals, our DFT code's and VASP's mean charges of an element differed by 0.01 e in the median, and by about 0.3 e at most, in perchlorates, where our DFT code's match a calculation with all the electrons."}, "notes": ["A Bader charge is not an oxidation state: in a salt it's usually smaller, and in an alloy it also counts how the atoms share the space.", "Our own script averages the atoms' charges, and gives any maximum of the density on a bond between two like atoms of a non-metal or metalloid to those atoms.", "Electrons between the atoms, as in an electride, count as an atom's unless the density has a maximum there."], "caution": "The crystal's structure or ground state is in some doubt; see the notes after the results.", "values": {"mean_charges_e": {"Sc": 1.41, "As": -2.03, "P": -2.19}, "mean_basin_volumes_Å3": {"Sc": 12.8, "As": 32.8, "P": 28.7}}, "structure": {"origin_choice": 2, "cell": {"a": 3.871, "b": 6.125, "c": 8.435}, "sites": [["Sc", "2a", 0.25, 0.25, 0.0711], ["Sc", "4e", 0.25, 0.0106, 0.67], ["As", "2b", 0.25, 0.75, 0.1537], ["P", "2a", 0.25, 0.25, 0.4056]], "relaxed_in": "r²SCAN", "starting_structure": "a calculated one from the Alexandria database"}, "ground_state": {"method": "r²SCAN", "program": "our DFT code", "energy_above_hull_meV_per_atom": 62, "magnetic_order": "antiferromagnetic"}, "notes_on_the_results": {"notes": ["The remaining notes are on the crystal's structure and ground state.", "The crystal's relaxation began in space group P2_1/m with 10 atoms in the primitive cell, and ended within 0.03 Å of the higher symmetry of space group Pmmn.", "DFT often gives a metal weak moments that the real one lacks, so this one's may not be real."]}, "run_times": {"this_property": ["Our DFT code, r²SCAN single point with Bader charges (20 atoms, 240 k-points, spin-polarised): 69 s on 16 vCPUs (AMD EPYC)."]}}